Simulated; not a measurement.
{"formula": "AuSb3Se3", "space_group": "P2_1/m", "property": "relaxed structure and formation energy", "method": {"name": "r²SCAN+rVV10", "program": "dft"}, "notes": ["A learned potential took the relaxation's first steps, and DFT finished it. No distortion of lower symmetry was looked for, except any that an order of spins or orbitals brings, so the crystal may be unstable against one.", "The values with spin–orbit coupling rest on a further run, with no atom moved. All the others leave it out.", "The hull is built from a list of measured and predicted phases of these elements, in the same method. Most of those were relaxed by a learned potential and then loosely by DFT, which in a few left the potential's cell as it was.", "In our tests the cohesive energies of 22 transition metals missed by 0.4 eV per atom on average, and a compound carries its elements' errors in proportion.", "The states at the Fermi level are averaged over about 0.1 eV.", "A label such as Sb1 counts that element's sites, in the structure's order.", "The formation energy is relative to fcc Au, rhombohedral Sb and trigonal Se.", "Our list of phases has no other structure of this formula, so none was compared."], "values": {"formation_energy_eV_per_atom": -0.156, "energy_above_hull_meV_per_atom": 62, "cohesive_energy_eV_per_atom": 3.06, "band_gap_eV": 0.0, "states_at_fermi_level_per_eV_per_atom": 0.31, "unenhanced_sommerfeld_coefficient_mJ_per_K2_per_mol_of_atoms": 0.74, "density_g_per_cm3": 7.27, "volume_Å3_per_atom": 26.08, "magnetic_order": "none", "formation_energy_with_spin_orbit_eV_per_atom": -0.155, "band_gap_with_spin_orbit_eV": 0.0, "states_at_fermi_level_with_spin_orbit_per_eV_per_atom": 0.32, "dimensions_of_bonding": 3, "is_polar": false, "nearest_neighbours_Å": {"Sb–Se": 2.61, "Au–Sb": 2.77}, "neighbours": {"Au": "6 Sb (1 at 2.77, 2 at 2.82 and 3 at 2.83 Å) [octahedron, angles 85 to 98°]", "Sb1": "3 Au (1 at 2.77 and 2 at 2.82 Å) and 3 Se (2 at 2.86 and 1 at 3.10 Å)", "Sb2": "5 Se (1 at 2.70, 2 at 2.84 and 2 at 2.86 Å) and 1 Au at 2.83 Å", "Sb3": "4 Se (1 at 2.61, 2 at 2.86 and 1 at 3.35 Å) and 2 Au at 2.83 Å [SbSe₄, with angles of 86, 87, 95 and 178°]", "Se1": "4 Sb (1 at 2.70, 2 at 2.86 and 1 at 3.10 Å)", "Se2": "5 Sb (4 at 2.86 and 1 at 3.35 Å)", "Se3": "3 Sb (1 at 2.61 and 2 at 2.84 Å)"}, "shortest_distances_of_other_pairs_Å": {"Sb–Sb": 3.77, "Au–Au": 3.95}, "lowest_mixture_of_other_formulas": [{"formula": "Sb2Se3", "space_group": "Pnma", "share_of_atoms": 0.714, "formation_energy_eV_per_atom": -0.289, "structure_is_from": "the Materials Project"}, {"formula": "AuSb2", "space_group": "Pa-3", "share_of_atoms": 0.214, "formation_energy_eV_per_atom": -0.055, "structure_is_from": "the Materials Project"}, {"formula": "Au", "share_of_atoms": 0.071}], "energy_above_that_mixture_meV_per_atom": 62}, "structure": {"cell": {"a": 8.109, "b": 3.951, "c": 11.399, "beta": 89.71}, "sites": [["Au", "2e", 0.1312, 0.25, 0.3709], ["Sb", "2e", 0.1162, 0.25, 0.6136], ["Sb", "2e", 0.1228, 0.25, 0.1224], ["Sb", "2e", 0.6224, 0.25, 0.6575], ["Se", "2e", 0.1312, 0.25, 0.8857], ["Se", "2e", 0.6314, 0.25, 0.3634], ["Se", "2e", 0.6251, 0.25, 0.8867]], "relaxed_in": "r²SCAN+rVV10", "before_relaxation": {"source": "a calculated one from the Alexandria database", "space_group": "P2_1/m", "cell": {"a": 8.272, "b": 4.004, "c": 11.536, "beta": 90}, "sites": [["Au", "2e", 0.1275, 0.25, 0.3735], ["Sb", "2e", 0.1196, 0.25, 0.6175], ["Sb", "2e", 0.122, 0.25, 0.1231], ["Sb", "2e", 0.6233, 0.25, 0.6563], ["Se", "2e", 0.1276, 0.25, 0.8848], ["Se", "2e", 0.626, 0.25, 0.3677], ["Se", "2e", 0.628, 0.25, 0.8843]]}}, "notes_on_the_results": {"notes": ["Through its 3 Se, Sb1 shares an edge with 1 Sb, and corners with 9 Sb (Sb–Se–Sb 85 to 179°). Through its 5 Se, Sb2 shares edges with 4 Sb, and corners with 5 Sb (Sb–Se–Sb 86 to 176°). Through its 4 Se, Sb3 shares edges with 3 Sb, and corners with 8 Sb (Sb–Se–Sb 85 to 179°). That count leaves out Au.", "No lower state came from starting with parallel or opposed spins."], "on_the_method": {"known_error": "On compounds with a large volume per atom in our tests, it missed measured formation enthalpies by 0.06 eV per atom and volumes by 1.7% on average. Its competing phases and elements may have used any of our builds. Put on one zero, their energies agreed within 0.13 meV per atom in nine of ten, but about one magnetic run in fifty ended in another state."}}, "run_times": {"relaxation_and_ground_state": ["The learned potential PET-MAD, first guess at the structure, which DFT may not use (14 atoms): 24 s on 4 vCPUs (AMD EPYC).", "r²SCAN+rVV10 single point (14 atoms, 24 k-points, spin-polarised): 40 s on 4 vCPUs (Intel Xeon).", "r²SCAN+rVV10 single point, 13 runs: from 4 s (14 atoms, 96 k-points, light settings) to 55 s (28 atoms, 48 k-points, spin-polarised, light settings) on 16 vCPUs, summing to 4.4 min.", "r²SCAN+rVV10 relaxation (14 atoms, 120 k-points, 8 steps): 33 s on 16 vCPUs (Intel Xeon).", "r²SCAN+rVV10 single point with band energies (14 atoms, 120 k-points, bands at 180 k-points): 33 s on 16 vCPUs (Intel Xeon).", "r²SCAN+rVV10 single point with density of states (14 atoms, 70 k-points, 560-point k-mesh for the density of states): 51 s on 16 vCPUs (Intel Xeon).", "r²SCAN+rVV10+SOC single point with density of states (14 atoms, 70 k-points, 560-point k-mesh for the density of states): 56 s on 16 vCPUs (AMD EPYC).", "Together these used 2.0 vCPU-hours."]}}